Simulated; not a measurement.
{"formula": "La2Te5", "space_group": "Cmcm", "property": "Seebeck coefficient against doping and temperature", "of": {"carriers": "electrons"}, "method": {"name": "Boltzmann equation at a constant relaxation time, on HSE06's bands with spin–orbit coupling, as our own script fitted them to its levels and r²SCAN's", "program": "The DFT code and BoltzTraP2 26.3.1", "known_error": "In our tests on five undoped semimetals at 300 K, it had the wrong sign in two, and missed the measured coefficients by 8 to 79 μV/K, while it gave another, Fe₂VAl, a false gap of about 1 eV. In later tests with the DFT code on ScAs and WSi₂, whose bands overlap by over 1 eV, it had the right signs, and missed their small coefficients by up to 7 μV/K. Our only test on a doped crystal whose bands overlap by over 0.1 eV in r²SCAN was Cu₃SbSe₄, which is really a semiconductor, and there it missed measured coefficients by up to 370 μV/K."}, "notes": ["Each mass is that of one parabolic band with as many electrons and the same conductivity or Seebeck coefficient. Those are of the electrons alone, and count the undoped crystal's own among them. The Seebeck mass is null where no such band was found.", "While one sign of carrier conducts, the coefficient depends on how the relaxation time changes with energy, and not on its length. The second set of values has scattering in proportion to the density of states, which in doped crystals missed measurements by more, nearly always falling short, and sometimes had the wrong sign. Among undoped semimetals it had the measured sign in CoSi, NbP, NbAs, TaAs and ScAs, but on r²SCAN's bands not in Fe₂VAl.", "Doping only moves the Fermi level in the static crystal's bands, which is crude at 10²¹ per cm³. Phonon drag and polarons are left out, and whether the crystal can be so doped or so heated isn't calculated."], "caution": "Some of these results are doubtful; see the notes after them.", "values": {"seebeck_coefficient_microvolt_per_K": null}, "structure": {"cell": {"a": 4.455, "b": 45.091, "c": 4.476}, "sites": [["La", "4c", 0, 0.0979, 0.25], ["La", "4c", 0, 0.3081, 0.25], ["Te", "4c", 0, 0.1734, 0.25], ["Te", "4c", 0, 0.3809, 0.25], ["Te", "4c", 0, 0.5413, 0.25], ["Te", "4c", 0, 0.7501, 0.25], ["Te", "4c", 0, 0.9588, 0.25]], "relaxed_in": "r²SCAN+rVV10", "starting_structure": "a calculated one from the Materials Project"}, "ground_state": {"method": "r²SCAN+rVV10", "program": "dft", "energy_above_hull_meV_per_atom": 0, "magnetic_order": "none"}, "notes_on_the_results": {"notes": ["The interpolation misses further points by about 80 meV, which is more than our check allows. So the figures are only a guide, and aren't counted as this crystal's values.", "The bands are r²SCAN's, corrected by a fit to HSE06's own levels at 63 k-points. Near the edges the fit misses a point that is left out of it by about 27 meV, on average.", "The bands have an overlap of 3.98 eV, against an overlap of 2.92 eV in r²SCAN with spin–orbit coupling. A narrow gap or an overlap can change much with the method, and these results with it. HSE06 was made self-consistent on a thin k-mesh, which can widen a narrow gap by about 0.05 eV. HSE06 places f bands only roughly, so these results would be unreliable if the narrow f bands of La lay near a band edge, which this calculation doesn't tell.", "Within 0.3 eV of their bottom, the conduction bands have minima at a point near k = (0.48, 0, 0) (2 valleys), at a point near k = (0.48, 1, 0) (2 valleys, 0.06 eV higher), at the zone-boundary point k = (0, 0, 0.5) (one valley, shared by 2 bands, 0.09 eV higher), at the zone-boundary point k = (0.5, 0.5, 0) (one valley, 0.24 eV higher) and further off at other points. Here k is in the reciprocal axes of the conventional cell. Near the conduction band's bottom the fit misses one of HSE06's own levels by 79 meV, so a valley there may be only the fit's, and the electrons' masses and coefficients may be well off. Valleys with a barrier of under 15 meV between them count as one.", "BoltzTraP2 interpolated the bands from 719 k-points that symmetry leaves distinct, and misses further points in and around the overlap by about 80 meV.", "If the real crystal has a gap, even HSE06 may leave it too narrow or closed, since the structure was relaxed without one, which can move the bonds that set it.", "The undoped crystal's own electrons and holes change the coefficient by 10 μV/K or more up to 10²¹ per cm³ at 300 K, up to 10²¹ at 600 K and up to 10²¹ at 900 K, and the second set's often at heavier doping and lower temperature too. Those values, of which some even have their sign reversed, hang on the overlap, and on giving electrons and holes the same relaxation time.", "The undoped values hang on the overlap, and the coefficient above all on the assumption that electrons and holes have the same relaxation time. At 300 K the two sets disagree even in its sign, so the bands alone don't settle it.", "The values without an axis are for grains of all orientations side by side. It can conduct under 5% as well along b as it does at best, so the coefficient there is of little use, and a few carriers of the other sign can set it.", "The highest power factor is sought among the dopings of 10¹⁷ to 10²¹ per cm³ that give the coefficient the carriers' own sign, and leave the Fermi level within 0.5 eV of the overlap. At 600 and 900 K it is still rising at one of those limits. At 300, 600 and 900 K its coefficient is under 100 μV/K in size, so the carriers' own conduction of heat would leave a poor thermoelectric."]}, "run_times": {"this_property": ["r²SCAN single point (14 atoms, 25 k-points): 7 s on 4 vCPUs (AMD EPYC).", "r²SCAN single point (14 atoms, 432 k-points): 18 s on 16 vCPUs (AMD EPYC).", "r²SCAN single point with band energies (14 atoms, 140 k-points, bands at 162 k-points): 24 s on 16 vCPUs (AMD EPYC).", "r²SCAN+SOC single point with band energies, 19 runs (14 atoms, 135 k-points): from 43 s (bands at 9 k-points) to 2.2 min (bands at 66 k-points) on 16 vCPUs (AMD EPYC), summing to 28 min.", "Gaussian-process model of a hybrid's correction to the bands, 5 runs: 1 to 2 s each on 4 vCPUs (AMD EPYC), summing to 7 s.", "HSE06+SOC single point with band energies, 9 runs (14 atoms, 20 k-points, bands at 6 k-points, light settings): 1.8 to 2.7 min each on 32 vCPUs (AMD EPYC), summing to 20 min.", "BoltzTraP2, band interpolation and Boltzmann transport (14 atoms, 34 bands, 719 irreducible k-points): 43 s on 4 vCPUs (AMD EPYC).", "BoltzTraP2, band interpolation and search for valleys (14 atoms, 34 bands, 719 irreducible k-points): 26 s on 4 vCPUs (AMD EPYC).", "Together these used 18 vCPU-hours."]}}